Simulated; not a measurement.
{"formula": "Cs2Rb3IrO6", "space_group": "C2/m", "property": "magnetic ground state among collinear orders", "method": {"name": "r²SCAN", "program": "The DFT code, and the DFT code for spin–orbit coupling, in r²SCAN's locally collinear form", "known_error": "On oxides and halides that come out as metals without a U in our tests, it told rightly whether a magnet has a net moment or is an antiferromagnet in 25 of 44, and gave moments to 32 of 38 that have no magnetic order. Its competing phases and elements may have used any of our builds. Put on one zero, their energies agreed within 0.13 meV per atom in nine of ten, but about one magnetic run in fifty ended in another state."}, "notes": ["The moments are spins alone, and a site's is that within a sphere whose radius is about 0.4 of its atom's shortest bond. That holds only a third to three quarters of a 4d or 5d ion's spin.", "A label such as O1 counts that element's sites, in the structure's order.", "The values with spin–orbit coupling rest on a further run, with no atom moved and the spins started along c. All the others leave it out.", "The polarisation is averaged over about 0.1 eV.", "Without a U, r²SCAN can turn an insulating oxide or halide with moments into a metal.", "The magnetic orders were compared without spin–orbit coupling, which is strong on Ir, and can change which is lowest.", "r²SCAN can give a metal moments that are too large, or that the real one lacks, and can choose the wrong order."], "caution": "Some of these results are doubtful; see the notes after them.", "values": {"magnetic_order": "ferromagnetic", "kind_of_order_is_decided_in_this_method": false, "net_moment_μB_per_formula_unit": 2.0, "magnetisation_T": 0.095, "site_moments_μB": {"Ir": 0.77, "O1": 0.19, "O2": 0.09}, "spin_polarisation_at_fermi_level_percent": 100, "whole_band_gap_of_the_insulating_spin_eV": 1.14, "with_spin_orbit": {"sizes_of_spin_moments_μB": {"Ir": 0.65, "O": {"from": 0.09, "to": 0.18}}, "net_spin_moment_μB_per_formula_unit": 1.73}, "without_it_on_the_same_k_points": {"sizes_of_spin_moments_μB": {"Ir": 0.78, "O": {"from": 0.09, "to": 0.19}}, "net_spin_moment_μB_per_formula_unit": 2.0}, "list_of_orders": [{"order": "parallel spins", "energy_meV_per_magnetic_atom": 0}, {"order": "spins opposed in all of the Ir–Ir pairs at 6.47 Å and half at 6.87 Å", "energy_meV_per_magnetic_atom": 6.8}, {"order": "spins opposed in all of the Ir–Ir pairs at 6.47 Å and none at 6.87 Å", "energy_meV_per_magnetic_atom": 7.3}, {"order": "spins opposed in none of the Ir–Ir pairs at 6.47 Å and all at 6.87 Å", "energy_meV_per_magnetic_atom": 7.8}]}, "structure": {"cell": {"a": 6.937, "b": 11.86, "c": 6.475, "beta": 112.48}, "sites": [["Cs", "4g", 0, 0.169, 0], ["Rb", "2c", 0, 0, 0.5], ["Rb", "4h", 0, 0.3418, 0.5], ["Ir", "2b", 0, 0.5, 0], ["O", "4i", 0.3316, 0, 0.1799], ["O", "8j", 0.1763, 0.3859, 0.1899]], "relaxed_in": "r²SCAN", "starting_structure": "a calculated one from the Alexandria database"}, "ground_state": {"method": "r²SCAN", "program": "The DFT code, and the DFT code for spin–orbit coupling, in r²SCAN's locally collinear form", "energy_above_hull_meV_per_atom": 23}, "notes_on_the_results": {"notes": ["By their coarse meshes of k-points, the list's energies can be several meV off.", "The magnetic order is undecided, since the lowest states are too close to rank with confidence. One of them has opposed spins and no net moment, and the values are for another.", "This is the lowest state found from eight collinear starts. The list's distances and energies, per Ir, are from rougher runs with fewer k-points, on the structure relaxed from parallel spins. With the two compared states relaxed and with the full k-points, the best other state (spins opposed in all of the pairs at 6.47 Å and none at 6.87 Å) lies 1.4 meV per Ir higher. The list leaves out further states, from +10.0 up.", "It is a half-metal, with its gap in the minority spin.", "Spin–orbit coupling takes the ground state's density of states at the Fermi level from 0.54 to 0.27 per eV per atom. So large a change may come from a sharp peak, and is then unreliable. The states vary steeply with energy near the Fermi level, so their average can be far from the density at that level itself.", "The spins' common axis was held where it started, and another may be lower in energy.", "With spin–orbit coupling, Ir's spin density can point many ways within each atom, and r²SCAN has no unique form for that. The run with it takes the locally collinear form, which follows the spin's direction at each point. The gap and Ir's spin can depend strongly on that choice, and on the code. The projected form, which is the DFT code's default and takes only the spin along one axis, tends to give narrower gaps, and the multicollinear form wider ones. None is known to be the most accurate.", "The integral of the spin density's size, whatever its direction, is 1.99 μB per formula unit with the coupling and 2.10 without it."]}}